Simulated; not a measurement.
{"material": "amorphous Al₀.₉Ga₀.₁O₁.₀₉N₀.₂₇ on GaN", "family": "amorphous insulators on GaN and silicon carbide", "design": {"channel": "GaN", "host": "Al", "guest": "Ga", "share": 0.1, "nitrogen": 0.2}, "what": "one periodic stack of amorphous Al₀.₉Ga₀.₁O₁.₀₉N₀.₂₇ and GaN(0001), with two interfaces", "formula": "Al51Ga126H18N137O69", "method": "Quenched from the melt with the learned potential PET-MAD, and partly relaxed in r²SCAN with the channel's inner planes held. The barriers use this stack's line-up, HSE06 edges for the channel, and dielectric-dependent PBE0 edges for the vibrating glass. The channel is two mirrored halves, whose backs are capped with hydrogen and face each other across a gap.", "check_against_measurements": {"summary": "Barriers for holes were compared with 18 photoemission values from three groups, mostly of simple oxides on GaN. A change of insulator within one group's values was 0.63 eV off, against 1.03 eV for predicting no change, but among the metal oxides alone it was hardly better than predicting no change. Barriers for electrons failed the same check (1.6 eV off, no better than no change), and oxynitrides, the interface's own dipole and the other properties are unchecked.", "properties": {"barrier for holes": {"bar": "missed, with an error in a change of 0.63 eV, where 0.5 was allowed and predicting no change gives 1.03", "least_change_taken_as_resolved": "0.65 eV"}}, "failed": {"barrier for electrons": "an error in a change of 1.63 eV, against a bar of 0.50 and 1.60 for predicting no change"}}, "known_limit": "Against 12 measured cases on GaN and SiC, ten of this method's conduction edges were within about 0.8 eV, as often high as low. MgO's was about 3 eV too low, and that of an oxide of Al and Ti 1.5 eV too high. So a change in the barrier for electrons between insulators was no better than predicting none.", "caveats": ["By our own rule, a cell is partly crystallised if its cations' strongest Bragg peak is over half a perfect crystal's. Glassy ones have 0.15 to 0.4 of it, and some lie between.", "The hybrid's gaps of these glasses can miss those of real films by about 2 eV either way. Silica's is 9.9 eV against a measured 8.9 (Afanas'ev and Stesmans, 2000), and MgO's barriers on GaN are 2.3 eV for holes and 0.1 for electrons, against a measured 1.2 and 2.8 (Supardan and colleagues, 2019)."], "against_photoemission": "This very pair wasn't compared. In the check's Al₂O₃ on GaN, the insulator's conduction edge over the channel's valence edge is 0.13 eV above the median of 3 series of measurements (whose values span 0.8 eV), and the barrier for holes is within 0.1 eV of the median of 2 series of measurements (whose values span 0.8 eV). Nitrogen moves the valence edge, and this design may miss by another amount.", "quench_ps": 13.8, "partly_crystallised": false, "strongest_bragg_peak_of_the_cations": 0.358, "barriers_ev": {"electrons": 1.828, "holes": 0.77}, "r2scan_gap_at_one_k_point_ev": 1.493, "largest_force_left_ev_angstrom": 0.045, "structure_from_learned_potential": {"lattice_angstrom": [[9.567, 5.524, 0.0], [-9.567, 5.524, 0.0], [0.0, 0.0, 45.844]], "sites_fractional": [["Ga", 0.9937, 0.4985, 0.6133], ["Ga", 0.1654, 0.8314, 0.6111], ["Ga", 0.0001, 0.0031, 0.6101], ["Ga", 0.1708, 0.3441, 0.6103], ["Ga", 0.3333, 0.6698, 0.6113], ["Ga", 0.3352, 0.1693, 0.6122], ["Ga", 0.4992, 0.495, 0.6101], ["Ga", 0.6628, 0.8246, 0.6112], ["Ga", 0.5065, 0.0066, 0.6105], ["Ga", 0.6625, 0.331, 0.614], ["Ga", 0.8293, 0.6622, 0.6126], ["Ga", 0.8293, 0.1626, 0.6119], ["N", 0.1636, 0.6631, 0.5981], ["N", 0.3332, 0.001, 0.5984], ["N", 0.1683, 0.1716, 0.5982], ["N", 0.3372, 0.5065, 0.5972], ["N", 0.5009, 0.8345, 0.598], ["N", 0.4987, 0.3298, 0.5969], ["N", 0.6648, 0.6626, 0.5969], ["N", 0.8291, 0.9958, 0.5978], ["N", 0.6698, 0.1704, 0.5972], ["N", 0.8292, 0.497, 0.598], ["N", 0.9985, 0.8332, 0.5991], ["N", 0.9971, 0.3317, 0.5992], ["Ga", 0.1658, 0.6655, 0.5554], ["Ga", 0.3335, 0.0007, 0.5555], ["Ga", 0.1677, 0.1676, 0.5553], ["Ga", 0.3344, 0.5013, 0.5547], ["Ga", 0.5003, 0.8335, 0.5552], ["Ga", 0.5005, 0.3326, 0.5551], ["Ga", 0.6669, 0.6662, 0.5549], ["Ga", 0.8323, 0.9996, 0.5552], ["Ga", 0.6674, 0.1681, 0.5552], ["Ga", 0.8323, 0.4991, 0.5559], ["Ga", 0.9992, 0.8325, 0.5556], ["Ga", 0.999, 0.3333, 0.5558], ["N", 0.0, 0.5, 0.5414], ["N", 0.1667, 0.8333, 0.5414], ["N", 0.0, 0.0, 0.5414], ["N", 0.1667, 0.3333, 0.5414], ["N", 0.3333, 0.6667, 0.5414], ["N", 0.3333, 0.1667, 0.5414], ["N", 0.5, 0.5, 0.5414], ["N", 0.6667, 0.8333, 0.5414], ["N", 0.5, 0.0, 0.5414], ["N", 0.6667, 0.3333, 0.5414], ["N", 0.8333, 0.6667, 0.5414], ["N", 0.8333, 0.1667, 0.5414], ["Ga", 0.0, 0.5, 0.4987], ["Ga", 0.1667, 0.8333, 0.4987], ["Ga", 0.0, 0.0, 0.4987], ["Ga", 0.1667, 0.3333, 0.4987], ["Ga", 0.3333, 0.6667, 0.4987], ["Ga", 0.3333, 0.1667, 0.4987], ["Ga", 0.5, 0.5, 0.4987], ["Ga", 0.6667, 0.8333, 0.4987], ["Ga", 0.5, 0.0, 0.4987], ["Ga", 0.6667, 0.3333, 0.4987], ["Ga", 0.8333, 0.6667, 0.4987], ["Ga", 0.8333, 0.1667, 0.4987], ["N", 0.1667, 0.6667, 0.4848], ["N", 0.3333, 1.0, 0.4848], ["N", 0.1667, 0.1667, 0.4848], ["N", 0.3333, 0.5, 0.4848], ["N", 0.5, 0.8333, 0.4848], ["N", 0.5, 0.3333, 0.4848], ["N", 0.6667, 0.6667, 0.4848], ["N", 0.8333, 1.0, 0.4848], ["N", 0.6667, 0.1667, 0.4848], ["N", 0.8333, 0.5, 0.4848], ["N", 0.0, 0.8333, 0.4848], ["N", 1.0, 0.3333, 0.4848], ["Ga", 0.1667, 0.6667, 0.4421], ["Ga", 0.3333, 1.0, 0.4421], ["Ga", 0.1667, 0.1667, 0.4421], ["Ga", 0.3333, 0.5, 0.4421], ["Ga", 0.5, 0.8333, 0.4421], ["Ga", 0.5, 0.3333, 0.4421], ["Ga", 0.6667, 0.6667, 0.4421], ["Ga", 0.8333, 1.0, 0.4421], ["Ga", 0.6667, 0.1667, 0.4421], ["Ga", 0.8333, 0.5, 0.4421], ["Ga", 0.0, 0.8333, 0.4421], ["Ga", 1.0, 0.3333, 0.4421], ["N", 0.0, 0.5, 0.4281], ["N", 0.1667, 0.8333, 0.4281], ["N", 0.0, 0.0, 0.4281], ["N", 0.1667, 0.3333, 0.4281], ["N", 0.3333, 0.6667, 0.4281], ["N", 0.3333, 0.1667, 0.4281], ["N", 0.5, 0.5, 0.4281], ["N", 0.6667, 0.8333, 0.4281], ["N", 0.5, 0.0, 0.4281], ["N", 0.6667, 0.3333, 0.4281], ["N", 0.8333, 0.6667, 0.4281], ["N", 0.8333, 0.1667, 0.4281], ["Ga", 0.0, 0.5, 0.3854], ["Ga", 0.1667, 0.8333, 0.3854], ["Ga", 0.0, 0.0, 0.3854], ["Ga", 0.1667, 0.3333, 0.3854], ["Ga", 0.3333, 0.6667, 0.3854], ["Ga", 0.3333, 0.1667, 0.3854], ["Ga", 0.5, 0.5, 0.3854], ["Ga", 0.6667, 0.8333, 0.3854], ["Ga", 0.5, 0.0, 0.3854], ["Ga", 0.6667, 0.3333, 0.3854], ["Ga", 0.8333, 0.6667, 0.3854], ["Ga", 0.8333, 0.1667, 0.3854], ["N", 0.1667, 0.6667, 0.3714], ["N", 0.3333, 1.0, 0.3714], ["N", 0.1667, 0.1667, 0.3714], ["N", 0.3333, 0.5, 0.3714], ["N", 0.5, 0.8333, 0.3714], ["N", 0.5, 0.3333, 0.3714], ["N", 0.6667, 0.6667, 0.3714], ["N", 0.8333, 1.0, 0.3714], ["N", 0.6667, 0.1667, 0.3714], ["N", 0.8333, 0.5, 0.3714], ["N", 0.0, 0.8333, 0.3714], ["N", 1.0, 0.3333, 0.3714], ["H", 0.3333, 1.0, 0.3492], ["H", 0.1667, 0.1667, 0.3492], ["H", 0.3333, 0.5, 0.3492], ["H", 0.5, 0.8333, 0.3492], ["H", 0.6667, 0.6667, 0.3492], ["H", 0.6667, 0.1667, 0.3492], ["H", 0.8333, 0.5, 0.3492], ["H", 0.0, 0.8333, 0.3492], ["H", 1.0, 0.3333, 0.3492], ["Ga", 0.0051, 0.505, 0.0003], ["Ga", 0.1713, 0.8358, 0.0006], ["Ga", 0.0031, 0.0001, 0.0004], ["Ga", 0.1706, 0.3343, 0.9974], ["Ga", 0.3332, 0.6584, 0.0031], ["Ga", 0.3406, 0.1681, 0.9964], ["Ga", 0.5057, 0.4966, 0.0012], ["Ga", 0.6714, 0.8333, 0.0021], ["Ga", 0.5022, 0.9932, 0.0014], ["Ga", 0.6741, 0.3351, 0.0017], ["Ga", 0.8392, 0.6682, 0.9985], ["Ga", 0.8454, 0.1764, 0.9994], ["N", 0.1739, 0.6721, 0.015], ["N", 0.3385, 0.0027, 0.0132], ["N", 0.1721, 0.1669, 0.0118], ["N", 0.3369, 0.4926, 0.0145], ["N", 0.5032, 0.8287, 0.015], ["N", 0.5024, 0.3274, 0.0143], ["N", 0.6721, 0.6665, 0.0139], ["N", 0.8383, 0.0042, 0.0133], ["N", 0.6706, 0.1634, 0.0131], ["N", 0.8381, 0.5045, 0.0151], ["N", 0.0026, 0.8338, 0.0142], ["N", 0.0104, 0.3407, 0.0144], ["Ga", 0.1671, 0.6674, 0.0571], ["Ga", 0.3337, 0.0011, 0.0562], ["Ga", 0.1682, 0.1676, 0.0555], ["Ga", 0.3332, 0.4977, 0.0569], ["Ga", 0.5003, 0.8328, 0.0574], ["Ga", 0.4996, 0.3315, 0.0566], ["Ga", 0.6678, 0.6661, 0.0567], ["Ga", 0.8346, 0.0014, 0.0566], ["Ga", 0.6677, 0.1665, 0.0563], ["Ga", 0.8344, 0.5013, 0.0569], ["Ga", 0.9997, 0.8328, 0.0567], ["Ga", 0.0021, 0.3348, 0.0565], ["N", 0.0, 0.5, 0.0706], ["N", 0.1667, 0.8333, 0.0706], ["N", 0.0, 0.0, 0.0706], ["N", 0.1667, 0.3333, 0.0706], ["N", 0.3333, 0.6667, 0.0706], ["N", 0.3333, 0.1667, 0.0706], ["N", 0.5, 0.5, 0.0706], ["N", 0.6667, 0.8333, 0.0706], ["N", 0.5, 0.0, 0.0706], ["N", 0.6667, 0.3333, 0.0706], ["N", 0.8333, 0.6667, 0.0706], ["N", 0.8333, 0.1667, 0.0706], ["Ga", 0.0, 0.5, 0.1133], ["Ga", 0.1667, 0.8333, 0.1133], ["Ga", 0.0, 0.0, 0.1133], ["Ga", 0.1667, 0.3333, 0.1133], ["Ga", 0.3333, 0.6667, 0.1133], ["Ga", 0.3333, 0.1667, 0.1133], ["Ga", 0.5, 0.5, 0.1133], ["Ga", 0.6667, 0.8333, 0.1133], ["Ga", 0.5, 0.0, 0.1133], ["Ga", 0.6667, 0.3333, 0.1133], ["Ga", 0.8333, 0.6667, 0.1133], ["Ga", 0.8333, 0.1667, 0.1133], ["N", 0.1667, 0.6667, 0.1273], ["N", 0.3333, 1.0, 0.1273], ["N", 0.1667, 0.1667, 0.1273], ["N", 0.3333, 0.5, 0.1273], ["N", 0.5, 0.8333, 0.1273], ["N", 0.5, 0.3333, 0.1273], ["N", 0.6667, 0.6667, 0.1273], ["N", 0.8333, 1.0, 0.1273], ["N", 0.6667, 0.1667, 0.1273], ["N", 0.8333, 0.5, 0.1273], ["N", 0.0, 0.8333, 0.1273], ["N", 1.0, 0.3333, 0.1273], ["Ga", 0.1667, 0.6667, 0.17], ["Ga", 0.3333, 1.0, 0.17], ["Ga", 0.1667, 0.1667, 0.17], ["Ga", 0.3333, 0.5, 0.17], ["Ga", 0.5, 0.8333, 0.17], ["Ga", 0.5, 0.3333, 0.17], ["Ga", 0.6667, 0.6667, 0.17], ["Ga", 0.8333, 1.0, 0.17], ["Ga", 0.6667, 0.1667, 0.17], ["Ga", 0.8333, 0.5, 0.17], ["Ga", 0.0, 0.8333, 0.17], ["Ga", 1.0, 0.3333, 0.17], ["N", 0.0, 0.5, 0.1839], ["N", 0.1667, 0.8333, 0.1839], ["N", 0.0, 0.0, 0.1839], ["N", 0.1667, 0.3333, 0.1839], ["N", 0.3333, 0.6667, 0.1839], ["N", 0.3333, 0.1667, 0.1839], ["N", 0.5, 0.5, 0.1839], ["N", 0.6667, 0.8333, 0.1839], ["N", 0.5, 0.0, 0.1839], ["N", 0.6667, 0.3333, 0.1839], ["N", 0.8333, 0.6667, 0.1839], ["N", 0.8333, 0.1667, 0.1839], ["Ga", 0.0, 0.5, 0.2266], ["Ga", 0.1667, 0.8333, 0.2266], ["Ga", 0.0, 0.0, 0.2266], ["Ga", 0.1667, 0.3333, 0.2266], ["Ga", 0.3333, 0.6667, 0.2266], ["Ga", 0.3333, 0.1667, 0.2266], ["Ga", 0.5, 0.5, 0.2266], ["Ga", 0.6667, 0.8333, 0.2266], ["Ga", 0.5, 0.0, 0.2266], ["Ga", 0.6667, 0.3333, 0.2266], ["Ga", 0.8333, 0.6667, 0.2266], ["Ga", 0.8333, 0.1667, 0.2266], ["N", 0.1667, 0.6667, 0.2406], ["N", 0.3333, 1.0, 0.2406], ["N", 0.1667, 0.1667, 0.2406], ["N", 0.3333, 0.5, 0.2406], ["N", 0.5, 0.8333, 0.2406], ["N", 0.5, 0.3333, 0.2406], ["N", 0.6667, 0.6667, 0.2406], ["N", 0.8333, 1.0, 0.2406], ["N", 0.6667, 0.1667, 0.2406], ["N", 0.8333, 0.5, 0.2406], ["N", 0.0, 0.8333, 0.2406], ["N", 1.0, 0.3333, 0.2406], ["H", 0.3333, 1.0, 0.2628], ["H", 0.1667, 0.1667, 0.2628], ["H", 0.3333, 0.5, 0.2628], ["H", 0.5, 0.8333, 0.2628], ["H", 0.6667, 0.6667, 0.2628], ["H", 0.6667, 0.1667, 0.2628], ["H", 0.8333, 0.5, 0.2628], ["H", 0.0, 0.8333, 0.2628], ["H", 1.0, 0.3333, 0.2628], ["O", 0.7478, 0.2361, 0.767], ["Al", 0.8011, 0.8759, 0.7564], ["O", 0.1246, 0.7979, 0.8564], ["O", 0.7133, 0.3632, 0.9625], ["Al", 0.3156, 0.5379, 0.7948], ["O", 0.0331, 0.137, 0.9024], ["Al", 0.7841, 0.2783, 0.937], ["N", 0.3294, 0.9068, 0.6999], ["N", 0.5905, 0.6763, 0.8665], ["Al", 0.1042, 0.0862, 0.7719], ["Ga", 0.7912, 0.2326, 0.7282], ["Al", 0.5009, 0.495, 0.8848], ["O", 0.412, 0.2397, 0.706], ["O", 0.8686, 0.2197, 0.9101], ["O", 0.7909, 0.1185, 0.6523], ["N", 0.6453, 0.3133, 0.655], ["Al", 0.0024, 0.3266, 0.8441], ["O", 0.1744, 0.773, 0.7521], ["O", 0.5334, 0.4711, 0.9623], ["Al", 0.3168, 0.7468, 0.8248], ["N", 0.5958, 0.4359, 0.9105], ["Al", 0.0199, 0.5064, 0.9004], ["O", 0.1514, 0.8547, 0.9596], ["Al", 0.3855, 0.2695, 0.7448], ["O", 0.6299, 0.0759, 0.708], ["Al", 0.0316, 0.2662, 0.9299], ["Al", 0.2242, 0.6298, 0.7394], ["Al", 0.9946, 0.6442, 0.7416], ["O", 0.477, 0.601, 0.6956], ["Al", 0.0141, 0.5062, 0.7949], ["N", 0.6413, 0.9764, 0.8804], ["O", 0.4707, 0.9404, 0.9613], ["Al", 0.5798, 0.1585, 0.7833], ["Al", 0.5095, 0.4293, 0.7909], ["O", 0.3621, 0.7553, 0.8605], ["Al", 0.6962, 0.0421, 0.843], ["O", 0.113, 0.199, 0.7015], ["O", 0.6693, 0.8328, 0.9602], ["O", 0.287, 0.8815, 0.8116], ["O", 0.158, 0.9894, 0.7937], ["O", 0.8236, 0.6001, 0.8702], ["Al", 0.5639, 0.0884, 0.8898], ["Al", 0.6421, 0.6319, 0.6705], ["N", 0.381, 0.9772, 0.9017], ["O", 0.1893, 0.5775, 0.8097], ["O", 0.9701, 0.5005, 0.6526], ["O", 0.2905, 0.5252, 0.7568], ["O", 0.7391, 0.9873, 0.7686], ["Al", 0.8399, 0.068, 0.8911], ["N", 0.9382, 0.6047, 0.8103], ["O", 0.8292, 0.6126, 0.7552], ["Al", 0.3017, 0.054, 0.7081], ["Al", 0.0122, 0.4808, 0.6896], ["Al", 0.2857, 0.2963, 0.8415], ["O", 0.8488, 0.8238, 0.7908], ["Al", 0.6993, 0.5001, 0.9443], ["Ga", 0.7929, 0.7616, 0.8733], ["O", 0.2005, 0.3757, 0.6512], ["Ga", 0.557, 0.9054, 0.7856], ["Al", 0.1321, 0.3264, 0.7299], ["Al", 0.7996, 0.4894, 0.6743], ["O", 0.6539, 0.238, 0.8673], ["Al", 0.0798, 0.0391, 0.8782], ["N", 0.8315, 0.3382, 0.6956], ["Al", 0.4298, 0.3433, 0.9348], ["O", 0.5023, 0.2663, 0.784], ["O", 0.0263, 0.5535, 0.9626], ["N", 0.9475, 0.9089, 0.8525], ["O", 0.1575, 0.3333, 0.8501], ["Al", 0.8255, 0.8399, 0.9436], ["O", 0.9843, 0.1062, 0.7962], ["O", 0.6162, 0.0699, 0.8128], ["O", 0.6659, 0.7236, 0.7403], ["O", 0.195, 0.8307, 0.6509], ["O", 0.3502, 0.4042, 0.8069], ["O", 0.6447, 0.5852, 0.8076], ["O", 0.1247, 0.448, 0.9156], ["Al", 0.0071, 0.0168, 0.7093], ["O", 0.836, 0.9504, 0.7001], ["O", 0.1222, 0.9625, 0.6956], ["O", 0.6876, 0.8086, 0.6519], ["O", 0.8121, 0.8762, 0.907], ["O", 0.4451, 0.3726, 0.8578], ["O", 0.5151, 0.0082, 0.6509], ["O", 0.9983, 0.4811, 0.8617], ["Al", 0.6739, 0.5612, 0.7334], ["O", 0.9922, 0.9839, 0.9585], ["Al", 0.879, 0.1817, 0.7798], ["O", 0.8487, 0.4399, 0.9148], ["O", 0.4391, 0.7093, 0.9152], ["O", 0.8742, 0.1492, 0.853], ["Al", 0.8221, 0.6522, 0.7936], ["O", 0.9816, 0.9703, 0.7459], ["O", 0.5059, 0.4859, 0.6502], ["O", 0.9519, 0.329, 0.8065], ["N", 0.4671, 0.9888, 0.7639], ["N", 0.0013, 0.6398, 0.7019], ["O", 0.0913, 0.6871, 0.9099], ["O", 0.3291, 0.1986, 0.653], ["Al", 0.4355, 0.053, 0.9376], ["Al", 0.1733, 0.9407, 0.8301], ["Al", 0.8172, 0.9791, 0.6643], ["O", 0.1218, 0.9499, 0.9058], ["O", 0.3572, 0.6426, 0.9638], ["Al", 0.4736, 0.9354, 0.7256], ["O", 0.7126, 0.8992, 0.8263], ["O", 0.9976, 0.0461, 0.6499], ["O", 0.2127, 0.2506, 0.7539], ["O", 0.8853, 0.2275, 0.9609], ["Al", 0.597, 0.7083, 0.8259], ["N", 0.4611, 0.7223, 0.8039], ["Ga", 0.1684, 0.2016, 0.6635], ["Al", 0.4966, 0.7996, 0.9482], ["O", 0.2148, 0.1049, 0.8494], ["O", 0.6108, 0.1606, 0.9263], ["N", 0.5006, 0.4626, 0.7514], ["Ga", 0.7089, 0.4049, 0.8846], ["Al", 0.1276, 0.8068, 0.6872], ["Ga", 0.3077, 0.5386, 0.6766], ["N", 0.8433, 0.6809, 0.9544], ["Al", 0.3649, 0.8628, 0.6638], ["Al", 0.6844, 0.1778, 0.6724], ["Al", 0.5075, 0.7854, 0.8808], ["Al", 0.2065, 0.8504, 0.8918], ["Al", 0.1539, 0.0053, 0.9426], ["O", 0.9585, 0.2352, 0.7443], ["O", 0.2895, 0.0725, 0.7465], ["O", 0.1819, 0.3397, 0.9566], ["Al", 0.0189, 0.6867, 0.9452], ["O", 0.8035, 0.639, 0.6521], ["O", 0.0376, 0.5203, 0.7564], ["N", 0.3398, 0.1534, 0.9522], ["Al", 0.2754, 0.9334, 0.7728], ["N", 0.6644, 0.5076, 0.6962], ["O", 0.4179, 0.7533, 0.7328], ["O", 0.3446, 0.694, 0.6529], ["Al", 0.4736, 0.6202, 0.7351], ["Al", 0.5116, 0.3467, 0.6737], ["Al", 0.2927, 0.5241, 0.9324], ["O", 0.365, 0.4347, 0.9134], ["Al", 0.971, 0.6256, 0.8488], ["Al", 0.8917, 0.9536, 0.819], ["N", 0.1706, 0.4912, 0.7067]]}, "structure_after_r2scan": {"lattice_angstrom": [[9.567, 5.524, 0.0], [-9.567, 5.524, 0.0], [0.0, 0.0, 45.844]], "sites_fractional": [["Ga", 0.9928, 0.4996, 0.6135], ["Ga", 0.164, 0.832, 0.6114], ["Ga", 0.9997, 0.0048, 0.6105], ["Ga", 0.1698, 0.3444, 0.6107], ["Ga", 0.3328, 0.6706, 0.6114], ["Ga", 0.3338, 0.1702, 0.6127], ["Ga", 0.4984, 0.4956, 0.6103], ["Ga", 0.6629, 0.8259, 0.6115], ["Ga", 0.5052, 0.007, 0.6108], ["Ga", 0.6615, 0.3315, 0.6144], ["Ga", 0.8279, 0.6624, 0.6128], ["Ga", 0.8284, 0.1635, 0.6122], ["N", 0.163, 0.6642, 0.5981], ["N", 0.3321, 0.0019, 0.5985], ["N", 0.1676, 0.1726, 0.5982], ["N", 0.3362, 0.507, 0.5974], ["N", 0.5008, 0.8355, 0.5981], ["N", 0.4975, 0.3304, 0.5971], ["N", 0.664, 0.6636, 0.597], ["N", 0.8288, 0.997, 0.5978], ["N", 0.6688, 0.1707, 0.5973], ["N", 0.8285, 0.4978, 0.598], ["N", 0.9975, 0.8344, 0.5993], ["N", 0.9965, 0.3326, 0.5992], ["Ga", 0.1657, 0.6656, 0.5556], ["Ga", 0.3334, 0.0009, 0.5557], ["Ga", 0.1677, 0.1678, 0.5554], ["Ga", 0.3343, 0.5014, 0.555], ["Ga", 0.5004, 0.8337, 0.5554], ["Ga", 0.5004, 0.3326, 0.5553], ["Ga", 0.6668, 0.6663, 0.5551], ["Ga", 0.8322, 0.9997, 0.5553], ["Ga", 0.6673, 0.1682, 0.5554], ["Ga", 0.8321, 0.4991, 0.556], ["Ga", 0.9991, 0.8327, 0.5559], ["Ga", 0.9989, 0.3334, 0.556], ["N", 0.0, 0.5, 0.5414], ["N", 0.1667, 0.8333, 0.5414], ["N", 0.0, 0.0, 0.5414], ["N", 0.1667, 0.3333, 0.5414], ["N", 0.3333, 0.6667, 0.5414], ["N", 0.3333, 0.1667, 0.5414], ["N", 0.5, 0.5, 0.5414], ["N", 0.6667, 0.8333, 0.5414], ["N", 0.5, 0.0, 0.5414], ["N", 0.6667, 0.3333, 0.5414], ["N", 0.8333, 0.6667, 0.5414], ["N", 0.8333, 0.1667, 0.5414], ["Ga", 0.0, 0.5, 0.4987], ["Ga", 0.1667, 0.8333, 0.4987], ["Ga", 0.0, 0.0, 0.4987], ["Ga", 0.1667, 0.3333, 0.4987], ["Ga", 0.3333, 0.6667, 0.4987], ["Ga", 0.3333, 0.1667, 0.4987], ["Ga", 0.5, 0.5, 0.4987], ["Ga", 0.6667, 0.8333, 0.4987], ["Ga", 0.5, 0.0, 0.4987], ["Ga", 0.6667, 0.3333, 0.4987], ["Ga", 0.8333, 0.6667, 0.4987], ["Ga", 0.8333, 0.1667, 0.4987], ["N", 0.1667, 0.6667, 0.4848], ["N", 0.3333, 1.0, 0.4848], ["N", 0.1667, 0.1667, 0.4848], ["N", 0.3333, 0.5, 0.4848], ["N", 0.5, 0.8333, 0.4848], ["N", 0.5, 0.3333, 0.4848], ["N", 0.6667, 0.6667, 0.4848], ["N", 0.8333, 1.0, 0.4848], ["N", 0.6667, 0.1667, 0.4848], ["N", 0.8333, 0.5, 0.4848], ["N", 0.0, 0.8333, 0.4848], ["N", 1.0, 0.3333, 0.4848], ["Ga", 0.1667, 0.6667, 0.4421], ["Ga", 0.3333, 1.0, 0.4421], ["Ga", 0.1667, 0.1667, 0.4421], ["Ga", 0.3333, 0.5, 0.4421], ["Ga", 0.5, 0.8333, 0.4421], ["Ga", 0.5, 0.3333, 0.4421], ["Ga", 0.6667, 0.6667, 0.4421], ["Ga", 0.8333, 1.0, 0.4421], ["Ga", 0.6667, 0.1667, 0.4421], ["Ga", 0.8333, 0.5, 0.4421], ["Ga", 0.0, 0.8333, 0.4421], ["Ga", 1.0, 0.3333, 0.4421], ["N", 0.0, 0.5, 0.4281], ["N", 0.1667, 0.8333, 0.4281], ["N", 0.0, 0.0, 0.4281], ["N", 0.1667, 0.3333, 0.4281], ["N", 0.3333, 0.6667, 0.4281], ["N", 0.3333, 0.1667, 0.4281], ["N", 0.5, 0.5, 0.4281], ["N", 0.6667, 0.8333, 0.4281], ["N", 0.5, 0.0, 0.4281], ["N", 0.6667, 0.3333, 0.4281], ["N", 0.8333, 0.6667, 0.4281], ["N", 0.8333, 0.1667, 0.4281], ["Ga", 0.0, 0.5, 0.3854], ["Ga", 0.1667, 0.8333, 0.3854], ["Ga", 0.0, 0.0, 0.3854], ["Ga", 0.1667, 0.3333, 0.3854], ["Ga", 0.3333, 0.6667, 0.3854], ["Ga", 0.3333, 0.1667, 0.3854], ["Ga", 0.5, 0.5, 0.3854], ["Ga", 0.6667, 0.8333, 0.3854], ["Ga", 0.5, 0.0, 0.3854], ["Ga", 0.6667, 0.3333, 0.3854], ["Ga", 0.8333, 0.6667, 0.3854], ["Ga", 0.8333, 0.1667, 0.3854], ["N", 0.1667, 0.6667, 0.3714], ["N", 0.3333, 1.0, 0.3714], ["N", 0.1667, 0.1667, 0.3714], ["N", 0.3333, 0.5, 0.3714], ["N", 0.5, 0.8333, 0.3714], ["N", 0.5, 0.3333, 0.3714], ["N", 0.6667, 0.6667, 0.3714], ["N", 0.8333, 1.0, 0.3714], ["N", 0.6667, 0.1667, 0.3714], ["N", 0.8333, 0.5, 0.3714], ["N", 0.0, 0.8333, 0.3714], ["N", 1.0, 0.3333, 0.3714], ["H", 0.3333, 1.0, 0.3492], ["H", 0.1667, 0.1667, 0.3492], ["H", 0.3333, 0.5, 0.3492], ["H", 0.5, 0.8333, 0.3492], ["H", 0.6667, 0.6667, 0.3492], ["H", 0.6667, 0.1667, 0.3492], ["H", 0.8333, 0.5, 0.3492], ["H", 0.0, 0.8333, 0.3492], ["H", 1.0, 0.3333, 0.3492], ["Ga", 0.0019, 0.5046, 0.0003], ["Ga", 0.1681, 0.8351, 0.0004], ["Ga", 0.9994, 0.999, 0.0004], ["Ga", 0.1668, 0.3333, 0.9975], ["Ga", 0.3299, 0.6574, 0.0032], ["Ga", 0.3372, 0.1675, 0.9964], ["Ga", 0.5028, 0.4959, 0.0011], ["Ga", 0.6675, 0.8329, 0.0021], ["Ga", 0.4983, 0.9924, 0.0013], ["Ga", 0.6709, 0.3343, 0.0016], ["Ga", 0.8355, 0.6671, 0.9984], ["Ga", 0.8418, 0.1757, 0.9993], ["N", 0.1713, 0.6718, 0.015], ["N", 0.3351, 0.0019, 0.0132], ["N", 0.1687, 0.166, 0.0119], ["N", 0.3342, 0.4918, 0.0146], ["N", 0.4999, 0.8282, 0.0151], ["N", 0.4998, 0.3269, 0.0144], ["N", 0.6692, 0.6663, 0.0139], ["N", 0.8351, 0.0036, 0.0134], ["N", 0.6673, 0.1626, 0.0131], ["N", 0.8349, 0.5036, 0.0151], ["N", 0.9996, 0.8329, 0.0142], ["N", 0.0071, 0.3401, 0.0144], ["Ga", 0.1667, 0.6675, 0.057], ["Ga", 0.3332, 0.001, 0.0562], ["Ga", 0.1679, 0.1675, 0.0555], ["Ga", 0.3329, 0.4976, 0.0568], ["Ga", 0.5, 0.8328, 0.0574], ["Ga", 0.4992, 0.3314, 0.0566], ["Ga", 0.6675, 0.6661, 0.0566], ["Ga", 0.8341, 0.0013, 0.0565], ["Ga", 0.6672, 0.1663, 0.0563], ["Ga", 0.834, 0.5014, 0.0569], ["Ga", 0.9993, 0.8326, 0.0566], ["Ga", 0.0019, 0.3349, 0.0564], ["N", 0.0, 0.5, 0.0706], ["N", 0.1667, 0.8333, 0.0706], ["N", 0.0, 0.0, 0.0706], ["N", 0.1667, 0.3333, 0.0706], ["N", 0.3333, 0.6667, 0.0706], ["N", 0.3333, 0.1667, 0.0706], ["N", 0.5, 0.5, 0.0706], ["N", 0.6667, 0.8333, 0.0706], ["N", 0.5, 0.0, 0.0706], ["N", 0.6667, 0.3333, 0.0706], ["N", 0.8333, 0.6667, 0.0706], ["N", 0.8333, 0.1667, 0.0706], ["Ga", 0.0, 0.5, 0.1133], ["Ga", 0.1667, 0.8333, 0.1133], ["Ga", 0.0, 0.0, 0.1133], ["Ga", 0.1667, 0.3333, 0.1133], ["Ga", 0.3333, 0.6667, 0.1133], ["Ga", 0.3333, 0.1667, 0.1133], ["Ga", 0.5, 0.5, 0.1133], ["Ga", 0.6667, 0.8333, 0.1133], ["Ga", 0.5, 0.0, 0.1133], ["Ga", 0.6667, 0.3333, 0.1133], ["Ga", 0.8333, 0.6667, 0.1133], ["Ga", 0.8333, 0.1667, 0.1133], ["N", 0.1667, 0.6667, 0.1273], ["N", 0.3333, 1.0, 0.1273], ["N", 0.1667, 0.1667, 0.1273], ["N", 0.3333, 0.5, 0.1273], ["N", 0.5, 0.8333, 0.1273], ["N", 0.5, 0.3333, 0.1273], ["N", 0.6667, 0.6667, 0.1273], ["N", 0.8333, 1.0, 0.1273], ["N", 0.6667, 0.1667, 0.1273], ["N", 0.8333, 0.5, 0.1273], ["N", 0.0, 0.8333, 0.1273], ["N", 1.0, 0.3333, 0.1273], ["Ga", 0.1667, 0.6667, 0.17], ["Ga", 0.3333, 1.0, 0.17], ["Ga", 0.1667, 0.1667, 0.17], ["Ga", 0.3333, 0.5, 0.17], ["Ga", 0.5, 0.8333, 0.17], ["Ga", 0.5, 0.3333, 0.17], ["Ga", 0.6667, 0.6667, 0.17], ["Ga", 0.8333, 1.0, 0.17], ["Ga", 0.6667, 0.1667, 0.17], ["Ga", 0.8333, 0.5, 0.17], ["Ga", 0.0, 0.8333, 0.17], ["Ga", 1.0, 0.3333, 0.17], ["N", 0.0, 0.5, 0.1839], ["N", 0.1667, 0.8333, 0.1839], ["N", 0.0, 0.0, 0.1839], ["N", 0.1667, 0.3333, 0.1839], ["N", 0.3333, 0.6667, 0.1839], ["N", 0.3333, 0.1667, 0.1839], ["N", 0.5, 0.5, 0.1839], ["N", 0.6667, 0.8333, 0.1839], ["N", 0.5, 0.0, 0.1839], ["N", 0.6667, 0.3333, 0.1839], ["N", 0.8333, 0.6667, 0.1839], ["N", 0.8333, 0.1667, 0.1839], ["Ga", 0.0, 0.5, 0.2266], ["Ga", 0.1667, 0.8333, 0.2266], ["Ga", 0.0, 0.0, 0.2266], ["Ga", 0.1667, 0.3333, 0.2266], ["Ga", 0.3333, 0.6667, 0.2266], ["Ga", 0.3333, 0.1667, 0.2266], ["Ga", 0.5, 0.5, 0.2266], ["Ga", 0.6667, 0.8333, 0.2266], ["Ga", 0.5, 0.0, 0.2266], ["Ga", 0.6667, 0.3333, 0.2266], ["Ga", 0.8333, 0.6667, 0.2266], ["Ga", 0.8333, 0.1667, 0.2266], ["N", 0.1667, 0.6667, 0.2406], ["N", 0.3333, 1.0, 0.2406], ["N", 0.1667, 0.1667, 0.2406], ["N", 0.3333, 0.5, 0.2406], ["N", 0.5, 0.8333, 0.2406], ["N", 0.5, 0.3333, 0.2406], ["N", 0.6667, 0.6667, 0.2406], ["N", 0.8333, 1.0, 0.2406], ["N", 0.6667, 0.1667, 0.2406], ["N", 0.8333, 0.5, 0.2406], ["N", 0.0, 0.8333, 0.2406], ["N", 1.0, 0.3333, 0.2406], ["H", 0.3333, 1.0, 0.2628], ["H", 0.1667, 0.1667, 0.2628], ["H", 0.3333, 0.5, 0.2628], ["H", 0.5, 0.8333, 0.2628], ["H", 0.6667, 0.6667, 0.2628], ["H", 0.6667, 0.1667, 0.2628], ["H", 0.8333, 0.5, 0.2628], ["H", 0.0, 0.8333, 0.2628], ["H", 1.0, 0.3333, 0.2628], ["O", 0.742, 0.233, 0.7668], ["Al", 0.7965, 0.8741, 0.7566], ["O", 0.1158, 0.7989, 0.8563], ["O", 0.7065, 0.3609, 0.9625], ["Al", 0.3043, 0.5301, 0.7943], ["O", 0.0254, 0.1352, 0.9025], ["Al", 0.775, 0.2749, 0.9367], ["N", 0.3234, 0.9025, 0.7003], ["N", 0.5801, 0.6725, 0.8666], ["Al", 0.0974, 0.0832, 0.7732], ["Ga", 0.7901, 0.2301, 0.7282], ["Al", 0.4909, 0.4924, 0.885], ["O", 0.4113, 0.2381, 0.7065], ["O", 0.8604, 0.2175, 0.91], ["O", 0.7865, 0.1179, 0.6522], ["N", 0.643, 0.3131, 0.6552], ["Al", 0.9935, 0.3248, 0.844], ["O", 0.1669, 0.7676, 0.7522], ["O", 0.5284, 0.4697, 0.9624], ["Al", 0.3101, 0.7401, 0.8242], ["N", 0.5882, 0.4354, 0.9105], ["Al", 0.01, 0.5038, 0.9005], ["O", 0.1454, 0.8555, 0.9596], ["Al", 0.3815, 0.2648, 0.7458], ["O", 0.6247, 0.0723, 0.7081], ["Al", 0.0229, 0.2638, 0.9297], ["Al", 0.2152, 0.6263, 0.7395], ["Al", 0.9856, 0.6405, 0.7415], ["O", 0.4731, 0.6027, 0.6952], ["Al", 0.0048, 0.5024, 0.7947], ["N", 0.632, 0.9732, 0.8802], ["O", 0.4628, 0.9378, 0.9615], ["Al", 0.5738, 0.1555, 0.7828], ["Al", 0.5018, 0.4274, 0.7906], ["O", 0.3525, 0.7467, 0.8599], ["Al", 0.6876, 0.0392, 0.8428], ["O", 0.1179, 0.2054, 0.7029], ["O", 0.6616, 0.8318, 0.9605], ["O", 0.2848, 0.8786, 0.8116], ["O", 0.1541, 0.9859, 0.7938], ["O", 0.8152, 0.5986, 0.8702], ["Al", 0.5543, 0.085, 0.8897], ["Al", 0.6382, 0.6315, 0.6708], ["N", 0.3719, 0.9728, 0.9017], ["O", 0.1803, 0.5731, 0.8091], ["O", 0.9673, 0.5, 0.6526], ["O", 0.2695, 0.5092, 0.7564], ["O", 0.7348, 0.9859, 0.7686], ["Al", 0.8313, 0.0652, 0.8908], ["N", 0.9304, 0.6015, 0.8103], ["O", 0.821, 0.6093, 0.7554], ["Al", 0.2992, 0.0524, 0.7084], ["Al", 0.007, 0.479, 0.6896], ["Al", 0.2764, 0.2931, 0.8416], ["O", 0.8404, 0.8199, 0.7911], ["Al", 0.6946, 0.4979, 0.9439], ["Ga", 0.7809, 0.7589, 0.874], ["O", 0.1981, 0.3766, 0.6513], ["Ga", 0.5525, 0.9024, 0.7859], ["Al", 0.136, 0.3341, 0.7324], ["Al", 0.7979, 0.4917, 0.6748], ["O", 0.6412, 0.2354, 0.8675], ["Al", 0.0688, 0.0349, 0.878], ["N", 0.8272, 0.3359, 0.6956], ["Al", 0.4242, 0.3429, 0.9349], ["O", 0.4953, 0.2644, 0.7825], ["O", 0.0203, 0.5557, 0.9629], ["N", 0.9305, 0.9082, 0.8538], ["O", 0.1488, 0.3313, 0.8499], ["Al", 0.8176, 0.839, 0.9438], ["O", 0.9762, 0.1019, 0.7971], ["O", 0.6093, 0.0692, 0.8128], ["O", 0.662, 0.7237, 0.7398], ["O", 0.1902, 0.8308, 0.6511], ["O", 0.3426, 0.4001, 0.8072], ["O", 0.6366, 0.5808, 0.8079], ["O", 0.1155, 0.4465, 0.9158], ["Al", 0.0082, 0.0233, 0.7106], ["O", 0.8382, 0.9598, 0.7007], ["O", 0.1187, 0.9635, 0.6961], ["O", 0.6878, 0.8106, 0.6522], ["O", 0.8009, 0.875, 0.9076], ["O", 0.4341, 0.368, 0.8586], ["O", 0.5098, 0.0077, 0.651], ["O", 0.989, 0.4788, 0.8619], ["Al", 0.6674, 0.5597, 0.7335], ["O", 0.9848, 0.9826, 0.9588], ["Al", 0.8728, 0.1793, 0.78], ["O", 0.8388, 0.4378, 0.915], ["O", 0.4305, 0.7069, 0.9152], ["O", 0.8643, 0.1493, 0.8532], ["Al", 0.8141, 0.6487, 0.7938], ["O", 0.9775, 0.9684, 0.7467], ["O", 0.5036, 0.4855, 0.6502], ["O", 0.9438, 0.3263, 0.8065], ["N", 0.4617, 0.9843, 0.764], ["N", 0.9917, 0.6369, 0.7016], ["O", 0.0815, 0.6851, 0.9098], ["O", 0.326, 0.1997, 0.6532], ["Al", 0.4265, 0.0491, 0.9374], ["Al", 0.1773, 0.9409, 0.8298], ["Al", 0.8163, 0.9818, 0.6648], ["O", 0.112, 0.9475, 0.9059], ["O", 0.3506, 0.6407, 0.9639], ["Al", 0.4687, 0.9308, 0.7258], ["O", 0.7, 0.8951, 0.8256], ["O", 0.9964, 0.0506, 0.6501], ["O", 0.209, 0.245, 0.7555], ["O", 0.8772, 0.2259, 0.9608], ["Al", 0.5864, 0.7027, 0.8259], ["N", 0.4515, 0.7148, 0.8029], ["Ga", 0.1668, 0.2041, 0.6647], ["Al", 0.4889, 0.7976, 0.948], ["O", 0.2054, 0.1004, 0.8493], ["O", 0.6017, 0.157, 0.9263], ["N", 0.4921, 0.4627, 0.7511], ["Ga", 0.6992, 0.4034, 0.8842], ["Al", 0.1217, 0.8058, 0.6876], ["Ga", 0.3027, 0.5397, 0.6768], ["N", 0.8369, 0.6802, 0.9544], ["Al", 0.36, 0.8625, 0.664], ["Al", 0.6807, 0.1777, 0.6729], ["Al", 0.4978, 0.7822, 0.8807], ["Al", 0.1965, 0.8491, 0.8919], ["Al", 0.1463, 0.0053, 0.9424], ["O", 0.9577, 0.2355, 0.745], ["O", 0.2867, 0.0681, 0.7465], ["O", 0.1731, 0.3385, 0.9568], ["Al", 0.0125, 0.6875, 0.9452], ["O", 0.7986, 0.6374, 0.6521], ["O", 0.0265, 0.5159, 0.7562], ["N", 0.3332, 0.1523, 0.9522], ["Al", 0.2703, 0.9296, 0.7725], ["N", 0.6598, 0.5074, 0.6963], ["O", 0.4101, 0.7469, 0.7342], ["O", 0.3417, 0.6954, 0.6527], ["Al", 0.4695, 0.6187, 0.7347], ["Al", 0.5094, 0.3461, 0.6742], ["Al", 0.2835, 0.5211, 0.9326], ["O", 0.3565, 0.4324, 0.9138], ["Al", 0.9626, 0.6249, 0.8488], ["Al", 0.88, 0.9485, 0.8193], ["N", 0.1658, 0.4931, 0.7066]]}, "definitions": "The barrier for holes is the channel's valence edge less the insulator's, and that for electrons is the insulator's conduction edge less the channel's. By our own rule, the glass's valence edge passes over one filled level for every 20 anions, which in oxides usually puts it 0.2 to 0.7 eV under the highest, and with nitrogen can put it further. Its conduction edge passes over up to as many empty levels that are spread over fewer than ten atoms.", "run_times": ["r²SCAN and HSE06 on the channel's crystal (4 atoms): 11 s on 16 vCPUs (Intel Xeon).", "melt, quench and vibrations of the glass with PET-MAD, 6 runs (123 atoms): 2,858 to 3,251 s each on 4 vCPUs (AMD EPYC).", "r²SCAN relaxation of the glass in the DFT code, 6 runs (123 atoms): 129 to 983 s each on 16 vCPUs (Intel Xeon).", "levels of the glass in the DFT code, once with HSE06 and twice with dielectric-dependent PBE0, 6 runs (123 atoms): 217 to 362 s each on 16 vCPUs (Intel Xeon).", "melt and quench of the insulator on the channel with PET-MAD, 10 runs (311 atoms): 717 to 1,972 s each on 16 vCPUs (AMD EPYC, Intel Xeon).", "r²SCAN relaxation of the stack in the DFT code, 10 runs (401 atoms): 360 to 924 s each on 16 vCPUs (Intel Xeon)."]}